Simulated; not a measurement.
{"formula": "VCr2Rh9", "space_group": "P4/mmm", "property": "relaxed structure and formation energy", "method": {"name": "r²SCAN", "program": "dft", "known_error": "On magnetic metals in our tests, it missed measured formation enthalpies by 0.08 eV per atom and volumes by 2% on average. Its competing phases and elements may have used any of our builds. Put on one zero, their energies agreed within 0.13 meV per atom in nine of ten, but about one magnetic run in fifty ended in another state."}, "notes": ["A learned potential took the relaxation's first steps, and DFT finished it. No distortion of lower symmetry was looked for, except any that an order of spins or orbitals brings, so the crystal may be unstable against one.", "The hull is built from a list of measured and predicted phases of these elements, in the same method. Most of those were relaxed by a learned potential and then loosely by DFT, which in a few left the potential's cell as it was.", "In our tests the cohesive energies of 22 transition metals missed by 0.4 eV per atom on average, and a compound carries its elements' errors in proportion.", "The states at the Fermi level are averaged over about 0.1 eV.", "A label such as Rh1 counts that element's sites, in the structure's order.", "The formation energy is relative to bcc V, antiferromagnetic bcc Cr and fcc Rh.", "Our list of phases has no other structure of this formula, so none was compared.", "r²SCAN puts the magnetic metals Cr, Fe and Co too low in energy beside many of their compounds, so one that has been made can seem unstable, most of all where that element is among its competing phases. In our tests, the formation energies of CoSb, Co₂P, Zr₂Co, HfCo₂, FeGe, FeSi and Cr₃Si lay about 0.1 to 0.2 eV per atom above measured ones, but those of Pt's alloys with Cr or Fe (CrPt₃, FePt, FePt₃ and Fe₃Pt) lay about as far below.", "r²SCAN can give a metal moments that are too large, or that the real one lacks, and can choose the wrong order."], "values": {"formation_energy_eV_per_atom": -0.234, "energy_above_hull_meV_per_atom": 10, "cohesive_energy_eV_per_atom": 5.28, "band_gap_eV": 0.0, "states_at_fermi_level_per_eV_per_atom": 0.97, "unenhanced_sommerfeld_coefficient_mJ_per_K2_per_mol_of_atoms": 2.29, "density_g_per_cm3": 11.03, "volume_Å3_per_atom": 13.57, "magnetic_order": "antiferromagnetic", "kind_of_order_is_decided_in_this_method": true, "net_moment_μB_per_formula_unit": 0.0, "dimensions_of_bonding": 3, "is_polar": false, "nearest_neighbours_Å": {"Rh–Rh": 2.65, "V–Rh": 2.65, "Cr–Rh": 2.66}, "neighbours": {"V": "12 Rh (8 at 2.65 and 4 at 2.68 Å) [cuboctahedron]", "Cr": "12 Rh (4 at 2.66, 4 at 2.68 and 4 at 2.72 Å) [cuboctahedron]", "Rh1": "8 Rh at 2.65 Å and 4 V at 2.68 Å [cuboctahedron]", "Rh2": "4 Cr at 2.66 Å and 8 Rh (4 at 2.68 and 4 at 2.69 Å) [cuboctahedron]", "Rh3": "4 Cr at 2.68 Å and 8 Rh at 2.69 Å [cuboctahedron]", "Rh4": "2 V at 2.65 Å, 8 Rh (2 at 2.65, 4 at 2.68 and 2 at 2.69 Å) and 2 Cr at 2.72 Å [cuboctahedron]"}, "shortest_distances_of_other_pairs_Å": {"Cr–Cr": 3.74, "V–V": 3.79, "V–Cr": 3.81}, "lowest_mixture_of_other_formulas": [{"formula": "CrRh3", "space_group": "Pm-3m", "share_of_atoms": 0.667, "formation_energy_eV_per_atom": -0.155, "structure_is_from": "the Materials Project"}, {"formula": "VRh3", "space_group": "P6_3/mmc", "share_of_atoms": 0.333, "formation_energy_eV_per_atom": -0.424, "structure_is_from": "the Materials Project"}], "energy_above_that_mixture_meV_per_atom": 10}, "structure": {"cell": {"a": 3.787, "c": 11.352}, "sites": [["V", "1a", 0, 0, 0], ["Cr", "2g", 0, 0, 0.3353], ["Rh", "1c", 0.5, 0.5, 0], ["Rh", "2e", 0, 0.5, 0.5], ["Rh", "2h", 0.5, 0.5, 0.3322], ["Rh", "4i", 0, 0.5, 0.1635]], "relaxed_in": "r²SCAN", "before_relaxation": {"source": "a calculated one from the Alexandria database", "space_group": "P4/mmm", "cell": {"a": 3.807, "c": 11.405}, "sites": [["V", "1a", 0, 0, 0], ["Cr", "2g", 0, 0, 0.3351], ["Rh", "1c", 0.5, 0.5, 0], ["Rh", "2e", 0, 0.5, 0.5], ["Rh", "2h", 0.5, 0.5, 0.3332], ["Rh", "4i", 0, 0.5, 0.1661]]}}, "notes_on_the_results": {"notes": ["The VRh₃ in the mixture lies 9 meV per atom below a measured form, which is in space group Pm-3m (COD 1523066)."]}, "run_times": {"relaxation_and_ground_state": ["The learned potential PET-OMat, first guess at the structure, which DFT may not use (12 atoms): 7 s on 4 vCPUs (Intel Xeon).", "r²SCAN single point, 2 runs (12 atoms, spin-polarised): 32 s (50 k-points) and 60 s (288 k-points, light settings) on 4 vCPUs (AMD EPYC).", "r²SCAN relaxation, 4 runs (spin-polarised): from 16 s (12 atoms, 256 k-points, 5 steps) to 35 s (24 atoms, 243 k-points, 4 steps) on 16 vCPUs (AMD EPYC), summing to 87 s.", "r²SCAN single point, 3 runs (12 atoms, 288 k-points, light settings): from 12 s to 26 s (spin-polarised) on 4 vCPUs (AMD EPYC), summing to 57 s.", "r²SCAN single point, 12 runs (spin-polarised): from 12 s (12 atoms, 486 k-points) to 32 s (24 atoms, 243 k-points) on 16 vCPUs (AMD EPYC), summing to 3.8 min.", "r²SCAN single point with band energies (24 atoms, 243 k-points, bands at 65 k-points, spin-polarised): 54 s on 16 vCPUs (AMD EPYC).", "Together these used 1.8 vCPU-hours."]}}